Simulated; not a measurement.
{"formula": "Y2TaNbGe2", "space_group": "P-4m2", "property": "plasma frequency and Fermi velocity", "method": {"name": "r²SCAN", "program": "The DFT code and BoltzTraP2 26.3.1", "known_error": "In our tests on 28 metals, its plasma frequencies missed the measured ones by 13% in the median and were mostly too high, most of all in the magnets Fe and FeSn, at 1.7 and 2.6 times the measured."}, "notes": ["BoltzTraP2 interpolated the bands from 160 irreducible k-points. The sums over the Fermi surface are at 300 K, without spin–orbit coupling. The plasma frequency is Drude's, unscreened. All electrons are taken to have one mean free path λ, which isn't calculated. Correlations that make electrons heavier are left out.", "These are the figures of the magnetic order that is given, and can change much with that order.", "The remaining notes are on the crystal's structure and ground state.", "r²SCAN can give a metal moments that are too large, or that the real one lacks, and can choose the wrong order."], "structure": {"cell": {"a": 4.009, "c": 7.897}, "sites": [["Y", "2g", 0, 0.5, 0.3527], ["Ta", "1a", 0, 0, 0], ["Nb", "1b", 0.5, 0.5, 0], ["Ge", "2g", 0, 0.5, 0.7582]], "relaxed_in": "r²SCAN", "starting_structure": "a calculated one from the Open Quantum Materials Database"}, "values": {"plasma_frequency_eV": 3.35, "rms_fermi_velocity_1e5_m_per_s": 5.51, "resistivity_times_mean_free_path_1e-16_ohm_m2": 25.7, "lowest_plasma_frequency_eV": 2.02, "highest_plasma_frequency_eV": 3.84, "resistivity_times_mean_free_path_along_best_axis_1e-16_ohm_m2": 20.2, "resistivity_times_mean_free_path_along_worst_axis_1e-16_ohm_m2": 56.7, "spin_polarisation_of_current_percent": 30}, "ground_state": {"method": "r²SCAN", "program": "dft", "energy_above_hull_meV_per_atom": 4, "magnetic_order": "ferromagnetic"}, "notes_on_the_results": {"notes": ["The plasma frequency is 3.84 eV in the ab plane and 2.02 along c, with a root mean square of 3.35.", "The resistivity times λ is 20.2 × 10⁻¹⁶ Ω m² in the ab plane and 56.7 along c, with a harmonic mean of 25.7.", "The mean plasma frequency is 2.70 eV for the majority spin and 1.98 eV for the minority spin, which add in squares. In these sums the two spins have 0.21 and 0.09 states per eV and atom, with root-mean-square velocities of 5.33 and 5.90 × 10⁵ m/s. With one relaxation time, the current's spin polarisation is 30%, in favour of the majority spin."]}, "run_times": {"this_property": ["r²SCAN single point with band energies, 3 runs (6 atoms, 784 k-points, spin-polarised): from 19 s (bands at 65 k-points) to 27 s (bands at 320 k-points) on 16 vCPUs (AMD EPYC), summing to 66 s.", "BoltzTraP2, band interpolation and Boltzmann transport, 2 runs (6 atoms, 9 bands): 7 s (65 irreducible k-points) and 8 s (160 irreducible k-points) on 4 vCPUs (AMD EPYC).", "Together these used 19 vCPU-minutes."]}}